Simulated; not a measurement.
{"film": "Ni2Si", "face": "δ-Ni₂Si(100)", "precursor": "NiCp2", "co_reactants": ["SiH3N(CH3)2"], "abbreviations": {"CpH": "cyclopentadiene, C5H6", "Cp": "cyclopentadienyl, C5H5"}, "about": "A calculated cycle of thermal atomic layer deposition (ALD), in growth on one face of the film itself, so it says nothing of nucleation on another material. Its values are calculated, and use a measurement only where they say so. The precursor and the process may never have been tried, and volatility wasn't calculated. * marks an adsorbed species, (g) a gas and (s) a solid. Formulas show which atoms are joined, and no multiple bonds.", "caveat": "In rev-vdW-DF2's tests of this slab with Cl, CO and an adatom, a finer k-mesh than the energies' moved an energy of adsorption by up to 0.007 eV (0.5%), a wider cell (where the site was the same) by 0.009 eV (0.7%), and more held layers by 0.07 eV (5.0%), where the percentages are of those energies' mean size. The film is taken to be this form of the crystal, though it may grow in another, or be amorphous.", "series": ["Thermal ALD on δ-Ni₂Si(100) with SiH3N(CH3)2, in which the metal's precursor changes", "Thermal ALD on δ-Ni₂Si(100) from NiCp2, in which the co-reactant changes", "Thermal ALD from NiCp2 and SiH3N(CH3)2, in which the film or its face changes"], "conditions": "NiCp2 at 10 Pa for 2 s, then SiH3N(CH3)2 at 100 Pa for 10 s, each followed by 5 s in vacuum.", "method": {"slab": "The slab was cut from the crystal at rev-vdW-DF2's lattice (a = 5.016, b = 3.715, c = 7.040 Å), and is 6.9 Å thick, with its lowest 44% of atoms held and Ni outermost. In rev-vdW-DF2 it had the lowest surface energy, by only 1 to 3%, of 57 endings of 9 low-index faces that aren't polar, each in its smallest cell, at chemical potentials midway between those of the film's equilibria with its two neighbouring solids.", "dft": "Plane-wave PAW DFT in our DFT code. Each adsorbed fragment and each step was calculated alone on a slab about 11 to 14 Å wide. Learned potentials proposed poses and paths, and rev-vdW-DF2 gave the structures and the adsorbates' harmonic vibrations. r²SCAN+rVV10, optB88-vdW and RPBE are single points on those. optB88-vdW is close kin to rev-vdW-DF2, so their agreement shows little. RPBE has no dispersion, and can leave a molecule unbound on those structures, which acts as a false barrier to its landing, so its kinetics means little for bulky precursors.", "network": "The steps were listed by rule: the loss of each ligand, the scissions of small fragments, chosen transfers of H and of ligands, and the ways to volatile products. A step outside that list may be faster. A metal complex or silane that any of our cycles doses is taken only in the pose in which it lands, even where a step makes it on the face. Some have a form that is lower by 0.2 to about 2 eV, so such a step can be far too slow. A larger ligand breaks down only by the one or two routes that a rough search with the learned potential PET-MAD found easiest, and takes H in one order. That choice matters: for one Ru precursor, adding other cycles' carbon fragments cut the growth 7 to 600 times, and the precursor's own deposition thousands of times.", "rates": "Harmonic transition-state theory, on the adsorbates' own modes less a saddle's lowest, with those under 50 cm⁻¹ raised to that, and ideal gases with their full entropy. There's no tunnelling, and equivalent paths count once. Diffusion and a molecule's landing in its adsorbed state are assumed to have no barrier. An atom joins or leaves a solid, with no barrier, as a bare adatom. On a flat face a lone one usually lies well above the solid, so the last ligand may leave more easily at a real step or island. A metal atom can also do so with one of the face's O, as at a kink, and in a further run with one halogen. Either can give etching, which may or may not be real. Where DFT's layers of a compound film's own elements, or of Al or Zn, gather into islands, atoms also pass straight between those and the solids, which can speed etching as well as growth, though a step's values are a lone adatom's. Other atoms first have to leave theirs.", "simulation": "Our own mean-field rate equations, with 15 sites a nm² and nothing fitted to measurements, ran from the clean face for up to 100 cycles. Residues can go on building up for thousands, so even a growth that isn't marked as still changing may later fall, or stop. By-products never return, one with a metal, Si or B but no C or H leaves no faster than its vapour pressure in that functional allows (where it isn't also a reactant, and the calculated solids and 100 Pa of O2 can make it up; RPBE's is often many powers of ten above the others', and can give false etching), and the face keeps its structure. In a cycle, residues stay on top and block the face, and a solid that their chemical potentials favour is only noted. The precursor was also run by itself, on the steps that all its cycles on this face share, and once more with its metal's carbides, nitrides, oxides and phosphides free to grow and one atomic layer of the film within reach. Any carbon of its own can also become graphite, with no barrier, in a third such run, and in no other. In those three its own O, and its N except on a nitride, are crowded as its other fragments are. No other solid has a surface of its own, so the model can miss the growth of an oxide that ends a real window. The cycles ended sooner only where they repeated exactly, or were very slow to integrate. Any others are marked as still changing if their deposit varied by over 5% plus 0.005 atoms a nm² in the last 30, unless they swing. A swing's mean can depend on the time steps. The metal and each calculated compound of the film's two elements can grow, with no barrier to nucleation or to mixing, though a bare metal atom reaches a compound only through its pure solid, and one atomic layer of the earlier film can react in each cycle, or in the whole of a reactant's run by itself. Many windows rest on that depth. Si or B that nothing takes up stays adsorbed, so its dose limits itself by assumption. Bare foreign adatoms that are under 1e-20 a site name no solid, unless the face also holds islands of them, or bare carbon chains.", "crowding": "A fragment's binding weakens as in DFT's layers of it, or of one with the same two or more atoms other than H, and steeply beyond the densest, which a small cell can make too sharp for a large ligand. Any other, and NH3, is raised by the layer's spreading pressure times its van der Waals footprint, and if it's volatile by at most its binding. Any attraction in DFT's layers is left out, unless single atoms gather into islands. A gas with a calculated vapour pressure counts as volatile above 1e-4 Pa, a sharp switch that can itself start or stop the growth. Only this cycle's own layers lend their curves, so another cycle on this face may crowd the same fragment differently. A molecule that may lie on top of the layer takes almost no room, so one that evaporates slowly can pile up past a layer. A metal complex's saddle is raised as its reactants are, and any other by the mean of its two sides. There are no hydrogen bonds between unlike species, so NH3 and H2O are hindered too much. In 5678 of our rev-vdW-DF2 calculations of a fragment or a saddle in a layer of another, made after this rule was chosen, the mean rise was 0.52 eV, and 0.80 eV by this rule, whose mean error was 0.50 eV (77% of the rises' mean size). 40% of those layers were of O, CO, Cl or F, and 75% on pure metals. A full layer can jam, since a step's products need their whole size in it, which can give a false lack of growth. Growth can be very sensitive to those sizes: making one residue 7% smaller cut one cycle's a hundredfold, and giving fragments that differ only in H their own sizes, in place of one, moved some onsets by over 200 K, in several functionals alike. The model also assumes that H crowds only H, that bare metal atoms crowd only each other, that a co-reactant's own O, N, halogen, Si, B, Al or Zn species crowd only each other (but for O beside a halide or oxide precursor), and that all the rest crowd each other. In DFT's layers those groups do crowd each other. The assumption stands in for a real layer's defects and for reactions on top of it, so the groups' amounts can add up to more than a real face holds. One further run has a single group. Where a layer was calculated in two cells, and its lone fragment binds more strongly in the wider one than in the narrower, that gain is left out, as is any smaller repulsion."}, "checks_against_measurements": ["This model missed our pass mark against published processes (70% of each outcome right, and temperatures within 50 K, better than guessing their median and 75% in order). So did an earlier version, whose cases guided its changes. It ran at its own doses, on flat faces, and is fitted to no case, but wasn't built blind to any. Growth counted, self-limited or not, at any temperature that the paper tried, unless one foreign solid stayed favoured. The figures are rev-vdW-DF2's. Its new cases are too few for a pass. Of 6 processes that grew the metal, it grew it in 3, but all of those are just old cases with one more dose. In 6 that grew an oxide or a nitride, it grew no metal, but nothing else either. For 7 precursors, its temperatures of decomposition were a mean 219 K from the published ones (42% of the absolute temperature; +162 K with its sign), or 120 K (23%; +40 K) if their carbon can become graphite, against 85 K for guessing their median. Many of the published ones are only upper bounds, and one is disputed. On the old cases, which are no test of the changes, it grew the metal in 19 of the 24 that did (RPBE in 4, and rev-vdW-DF2 in 2 if every adsorbate crowds every other), and wrongly in 3 of the 11 that didn't. It was off by 78 K (16%; +58 K) in 18 lowest reported temperatures of growth, against 47 K for guessing, and by 267 K (50%; +255 K) in 8 of decomposition, or 126 K (24%; +37 K) with graphite, against 86 K. Temperatures outside 50 to 650 °C count as those ends, and without graphite 9 of the 15 precursors didn't decompose below 650 °C. Most of the processes that grew the metal burn the ligands of Ru, Rh or Ir, and none confirms the model's growth from a chloride, or of a silicide or an aluminide.", "Against the tabulated enthalpies of 26 whole reactions of 12 precursors (halides, carbonyls and RuO₄), for each molecule of precursor, the mean absolute error was 1.57 eV (47% of the mean size) in rev-vdW-DF2, 1.59 (47%) in r²SCAN+rVV10, 1.94 (57%) in optB88-vdW and 1.76 (52%) in RPBE. Every one was too far uphill in every method, so the methods' spread doesn't show this error. VASP repeated three of them in all but RPBE, and was a further 0.05 to 0.36 eV uphill (2% to 13% of the error). In rev-vdW-DF2, 93 differences between them of over 0.3 eV (5.1 on average) were 15% off, and 95% had the right sign. So rev-vdW-DF2 missed our pass mark (0.5 eV and 15%). For 3 that burn two precursors' ligands, the mean absolute error was 5.53 eV (8.9% of the mean size) in rev-vdW-DF2, 4.46 (7.1%) in r²SCAN+rVV10, 5.67 (9.1%) in optB88-vdW and 4.88 (7.8%) in RPBE. So rev-vdW-DF2 missed our pass mark (the same).", "Against 15 barriers of small molecules on Ru, Rh, Ir and NiAl, derived from measurements (three are those of functionals that match molecular beams, one of them RPBE), the mean absolute error was 0.41 eV (46% of the mean size) in rev-vdW-DF2, 0.50 (55%) in r²SCAN+rVV10, 0.35 (39%) in optB88-vdW and 0.16 (18%) in RPBE. On average rev-vdW-DF2 put the 7 from the gas 0.56 eV (77%) too low, the 5 splittings on the surface 0.29 eV (31%) too low and the 3 recombinations 0.28 eV (22%) too high. In rev-vdW-DF2, 29 differences between them of over 0.2 eV (0.87 on average) were 58% off, and 86% had the right sign. So rev-vdW-DF2 missed our pass mark (0.2 eV and 25%, with differences under 50% off and 85% right in sign). RPBE met it. Trends between faces are barely tested. No measured case had a halogen, a precursor or a large ligand, or was on Mo or a silicide.", "Against 9 binding energies of H, O and small molecules on Ru, Rh and Ir, derived from measurements, the mean absolute error was 0.33 eV (29% of the mean size) in rev-vdW-DF2, 0.49 (43%) in r²SCAN+rVV10, 0.33 (29%) in optB88-vdW and 0.29 (25%) in RPBE. In rev-vdW-DF2, all of them were too strong. RPBE's error is mostly that of NH₃ and two alkanes, which it binds too weakly or not at all. In rev-vdW-DF2, 7 differences between them of over 0.2 eV (0.61 on average) were 25% off, and 100% had the right sign. So rev-vdW-DF2 missed our pass mark (0.2 eV and 25%, with differences under 50% off and 85% right in sign). Trends between faces are barely tested. No measured case had a halogen, a precursor or a large ligand, or was on Mo or a compound."], "this_network": {"fragments": 81, "steps": {"with a saddle": 117, "with no saddle on their lowest proposed path": 1, "with an estimated top": 1}, "layers": 17}, "how_steps_are_given": "Each functional's list is the reaction energy and the barrier (electronic, in eV), and log10 of the rate constant per second at 200, 300 and 400 °C. All are for the bare face, and count from reactants that lie apart, so crowding changes them. A rate is the constant times each reactant's coverage, and a landing's is for one site at its dose's pressure. The bonds and the prefactor are rev-vdW-DF2's, and the prefactor goes with the electronic barrier at 300 °C. The lists of fastest steps rank only scissions, chosen transfers and desorption, and not additions or most other reverse steps, which may be faster.", "cycle": {"simulation": "rev-vdW-DF2's at 400 °C", "outcome": "no growth of Ni2Si, with solid C favoured", "route": "A closed route for one unit of film, which doesn't run at any useful rate. It's pieced together from the commonest steps in any of that simulation's cycles, with a preference for taking up a co-reactant and for ordinary by-products.", "net": {"reaction": "2 NiCp2(g) + SiH3N(CH3)2(g) → Ni2Si(s) + 4 CpH(g) + CH3NCH2(g)", "electronic energy, and free energy at 200, 300 and 400 °C with each gas at 1 bar, in eV": {"rev-vdW-DF2": [-2.16, -3.51, -3.8, -4.08], "r²SCAN+rVV10": [-1.23, -2.58, -2.87, -3.14], "optB88-vdW": [-1.96, -3.31, -3.6, -3.87], "RPBE": [-2.27, -3.62, -3.91, -4.19]}, "agreement": "The functionals agree on the sign at 300 °C, where they differ by up to 1.04 eV, or 29% of its mean size.", "by_other_methods": {"about": "Enthalpy at 298 K, partly from measurement. The gases and the solid's free atoms are in each method, in Gaussians, with rev-vdW-DF2's vibrations. The atoms condense by their elements' measured enthalpies of sublimation (CRC Handbook, 2000), and a compound forms from its elements in rev-vdW-DF2. It has no spin–orbit coupling, whose lowering of a heavy atom would put deposition further downhill. No rate or simulation uses it. Against the tabulated enthalpies of 12 reductions of gaseous halides and oxides by H₂, the mean absolute error was 0.46 eV (20% of the mean size) in ωB97M-V, 0.55 (23%) in ωB97M(2) and 0.35 (15%) in CCSD(T). So ωB97M-V missed our pass mark (0.5 eV and 15%). On the 26 reactions by which the slabs' methods were checked, the mean absolute error was 0.72 eV (21% of the mean size) in ωB97M-V, 0.85 (25%) in ωB97M(2) and 0.32 (9.4%) in CCSD(T). On the 3 that burn ligands, the mean absolute error was 1.68 eV (2.7% of the mean size) in ωB97M-V, 1.68 (2.7%) in ωB97M(2) and 0.32 (2.1%) in CCSD(T) (on the 1 that gave a value). No scored case had Rh or Ir. The double hybrid ωB97M(2) can break down on Ni and Co complexes: it gives 4.0 eV for Ni(CO)4 → Ni + 4 CO, over twice CCSD(T)'s 1.9. No scored case had Co.", "enthalpy_at_25_°C_eV": {"CCSD(T)": -0.79, "ωB97M-V": -1.92, "ωB97M(2)": -0.04}}}, "doses": [{"dose": "NiCp2", "sum": "2 NiCp2(g) + 5 Si* → Ni2Si(s) + 4 cyclo[CH(Si)CHCHCHCH]*", "steps": [{"step": "NiCp2(g) → NiCp2*", "times": "2", "rev-vdW-DF2": [-1.74, 0.0, 3.8, 3.7, 3.7], "r²SCAN+rVV10": [-1.61, 0.0, 3.8, 3.7, 3.7], "optB88-vdW": [-1.68, 0.0, 3.8, 3.7, 3.7], "RPBE": [-0.43, 0.0, 2.8, 2.1, 1.7]}, {"step": "NiCp2* → Ni(Cp)* + (Cp)*", "times": "2", "note": "Its top is the highest of several saddles.", "rev-vdW-DF2": [-2.47, 0.64, 7.1, 8.1, 8.8], "r²SCAN+rVV10": [-2.49, 0.71, 6.3, 7.5, 8.3], "optB88-vdW": [-2.37, 0.72, 6.3, 7.5, 8.3], "RPBE": [-1.6, 1.12, 2.0, 3.9, 5.2], "bonds_at_the_saddle": "Ni–C 2.04 Å", "log10_prefactor": 13.8}, {"step": "Ni(Cp)* → Ni* + (Cp)*", "times": "2", "rev-vdW-DF2": [0.34, 0.6, 6.6, 7.8, 8.6], "r²SCAN+rVV10": [0.47, 0.65, 6.0, 7.3, 8.2], "optB88-vdW": [0.32, 0.58, 6.8, 7.9, 8.7], "RPBE": [0.31, 0.54, 7.2, 8.2, 9.0], "bonds_at_the_saddle": "Ni–C 2.86 Å", "log10_prefactor": 13.0}, {"step": "(Cp)* + Si* → cyclo[CH(Si)CHCHCHCH]*", "times": "4", "rev-vdW-DF2": [-0.32, 0.34, 8.3, 9.0, 9.5], "r²SCAN+rVV10": [-0.57, 0.21, 9.8, 10.2, 10.5], "optB88-vdW": [-0.26, 0.37, 8.0, 8.7, 9.3], "RPBE": [-0.25, 0.37, 8.0, 8.7, 9.3], "bonds_at_the_saddle": "Si–C 2.94 Å", "log10_prefactor": 12.0}, {"step": "Ni* → Ni(s)", "times": "2", "reaction_energy_eV": {"rev-vdW-DF2": -0.06, "r²SCAN+rVV10": -0.2, "optB88-vdW": -0.02, "RPBE": 0.08}}, {"step": "2 Ni(s) + Si* → Ni2Si(s)", "reaction_energy_eV": {"rev-vdW-DF2": -1.16, "r²SCAN+rVV10": -1.23, "optB88-vdW": -1.06, "RPBE": -1.04}}]}, {"dose": "SiH3N(CH3)2", "sum": "4 cyclo[CH(Si)CHCHCHCH]* + SiH3N(CH3)2(g) → 4 CpH(g) + CH3NCH2(g) + 5 Si*", "steps": [{"step": "cyclo[CH(Si)CHCHCHCH]* → (Cp)* + Si*", "times": "4", "rev-vdW-DF2": [0.32, 0.67, 6.6, 7.9, 8.7], "r²SCAN+rVV10": [0.57, 0.78, 5.4, 6.9, 7.9], "optB88-vdW": [0.26, 0.63, 7.0, 8.2, 9.0], "RPBE": [0.25, 0.62, 7.1, 8.3, 9.1], "bonds_at_the_saddle": "Si–C 2.94 Å", "log10_prefactor": 13.7}, {"step": "SiH3N(CH3)2(g) → SiH3N(CH3)2*", "rev-vdW-DF2": [-2.26, 0.0, 5.0, 4.9, 4.9], "r²SCAN+rVV10": [-2.56, 0.0, 5.0, 4.9, 4.9], "optB88-vdW": [-2.16, 0.0, 5.0, 4.9, 4.9], "RPBE": [-1.14, 0.0, 5.0, 4.9, 4.9]}, {"step": "SiH3N(CH3)2* → SiH2N(CH3)2* + H*", "rev-vdW-DF2": [-0.45, 0.16, 12.8, 13.0, 13.1], "r²SCAN+rVV10": [-0.59, 0.13, 13.0, 13.1, 13.1], "optB88-vdW": [-0.29, 0.18, 12.6, 12.8, 13.0], "RPBE": [-0.5, 0.07, 13.0, 13.1, 13.1], "bonds_at_the_saddle": "Si–H 2.03 Å", "log10_prefactor": 14.4}, {"step": "SiH2N(CH3)2* → SiHN(CH3)2* + H*", "rev-vdW-DF2": [0.24, 0.25, 11.1, 11.5, 11.8], "r²SCAN+rVV10": [0.31, 0.31, 10.3, 11.0, 11.4], "optB88-vdW": [0.25, 0.27, 10.9, 11.4, 11.7], "RPBE": [0.19, 0.21, 11.6, 11.9, 12.2], "bonds_at_the_saddle": "Si–H 2.30 Å", "log10_prefactor": 13.8}, {"step": "SiHN(CH3)2* → SiN(CH3)2* + H*", "rev-vdW-DF2": [0.23, 0.27, 10.9, 11.4, 11.7], "r²SCAN+rVV10": [0.28, 0.32, 10.4, 11.0, 11.4], "optB88-vdW": [0.25, 0.3, 10.6, 11.1, 11.5], "RPBE": [0.18, 0.22, 11.4, 11.8, 12.1], "bonds_at_the_saddle": "Si–H 2.37 Å", "log10_prefactor": 13.8}, {"step": "SiN(CH3)2* → N(CH3)2* + Si*", "rev-vdW-DF2": [0.08, 0.84, 3.6, 5.1, 6.2], "r²SCAN+rVV10": [0.2, 0.92, 2.7, 4.3, 5.5], "optB88-vdW": [0.08, 0.84, 3.6, 5.1, 6.1], "RPBE": [0.29, 1.18, -0.1, 2.0, 3.6], "bonds_at_the_saddle": "N–Si 2.71 Å", "log10_prefactor": 12.5}, {"step": "N(CH3)2* → CH3NCH2* + H*", "rev-vdW-DF2": [0.38, 0.81, 6.6, 7.8, 8.7], "r²SCAN+rVV10": [0.4, 0.86, 6.0, 7.4, 8.3], "optB88-vdW": [0.43, 0.85, 6.1, 7.5, 8.4], "RPBE": [0.11, 0.67, 8.0, 9.0, 9.7], "bonds_at_the_saddle": "C–H 1.65 Å", "log10_prefactor": 14.9}, {"step": "(Cp)* + H* → CpH*", "times": "4", "rev-vdW-DF2": [-0.37, 0.68, 5.1, 6.4, 7.3], "r²SCAN+rVV10": [-0.43, 0.64, 5.4, 6.7, 7.5], "optB88-vdW": [-0.43, 0.73, 4.6, 5.9, 6.9], "RPBE": [-0.46, 0.71, 4.7, 6.1, 7.0], "bonds_at_the_saddle": "C–H 1.59 Å", "log10_prefactor": 12.3}, {"step": "CpH* → CpH(g)", "times": "4", "rev-vdW-DF2": [2.15, 2.15, -4.3, -0.4, 2.2], "r²SCAN+rVV10": [2.41, 2.41, -7.1, -2.7, 0.3], "optB88-vdW": [2.06, 2.06, -3.3, 0.3, 2.9], "RPBE": [0.99, 0.99, 8.1, 9.8, 10.9], "log10_prefactor": 18.5}, {"step": "CH3NCH2* → CH3NCH2(g)", "rev-vdW-DF2": [1.5, 1.5, 1.5, 4.1, 5.9], "r²SCAN+rVV10": [1.66, 1.66, -0.2, 2.6, 4.6], "optB88-vdW": [1.52, 1.52, 1.3, 3.9, 5.7], "RPBE": [0.82, 0.82, 8.8, 10.0, 10.9], "log10_prefactor": 17.3}]}]}, "competing_reactions": {"fastest_steps_of_each_reactant_and_ligand": {"NiCp2*": [{"step": "NiCp2* → Ni(Cp)* + (Cp)*", "values": "as above"}, {"step": "NiCp2* → Ni(cyclo[CCHCHCHCH])(Cp)* + H*", "rev-vdW-DF2": [-2.35, 0.97, 4.0, 5.6, 6.8], "r²SCAN+rVV10": [-2.51, 1.0, 3.7, 5.4, 6.6], "optB88-vdW": [-2.1, 1.02, 3.5, 5.2, 6.4], "RPBE": [-1.34, 1.12, 2.4, 4.3, 5.7], "bonds_at_the_saddle": "C–H 1.98 Å", "log10_prefactor": 14.2}, {"step": "NiCp2* + H* → Ni(Cp)* + CpH*", "note": "Its top isn't a converged saddle, but is held where a learned potential's was.", "rev-vdW-DF2": [-2.84, 1.0, 3.3, 4.8], "r²SCAN+rVV10": [-2.92, 1.03, 3.2, 5.1, 6.4], "optB88-vdW": [-2.81, 1.17, 1.8, 3.9, 5.4], "RPBE": [-2.06, 1.32, 0.2, 2.6, 4.3], "log10_prefactor": 14.2}, {"step": "NiCp2* → NiCp2(g)", "rev-vdW-DF2": [1.74, 1.74, 0.0, 3.1, 5.3], "r²SCAN+rVV10": [1.61, 1.61, 1.4, 4.3, 6.3], "optB88-vdW": [1.68, 1.68, 0.7, 3.7, 5.7], "RPBE": [0.43, 0.43, 13.0, 13.1, 13.1], "log10_prefactor": 18.4}], "SiH3N(CH3)2*": [{"step": "SiH3N(CH3)2* → SiH2N(CH3)2* + H*", "values": "as above"}, {"step": "SiH3N(CH3)2* → N(CH3)2* + SiH3*", "rev-vdW-DF2": [-0.28, 0.89, 3.4, 5.1, 6.3], "r²SCAN+rVV10": [-0.41, 0.93, 3.0, 4.7, 6.0], "optB88-vdW": [-0.17, 0.89, 3.4, 5.1, 6.3], "RPBE": [-0.08, 1.05, 1.7, 3.7, 5.1], "bonds_at_the_saddle": "N–Si 2.17 Å", "log10_prefactor": 13.0}, {"step": "SiH3N(CH3)2* → SiH3N(CH3)2(g)", "rev-vdW-DF2": [2.26, 2.26, -4.7, -0.6, 2.3], "r²SCAN+rVV10": [2.56, 2.56, -7.9, -3.2, 0.0], "optB88-vdW": [2.16, 2.16, -3.6, 0.3, 3.0], "RPBE": [1.14, 1.14, 7.2, 9.2, 10.6], "log10_prefactor": 19.3}], "(Cp)*": [{"step": "(Cp)* → cyclo[CCHCHCHCH]* + H*", "rev-vdW-DF2": [0.65, 1.02, 2.5, 4.3, 5.6], "r²SCAN+rVV10": [0.5, 0.87, 4.2, 5.7, 6.7], "optB88-vdW": [0.74, 1.11, 1.6, 3.5, 4.9], "RPBE": [0.62, 1.07, 2.0, 3.9, 5.2], "bonds_at_the_saddle": "C–H 1.82 Å", "log10_prefactor": 13.3}, {"step": "(Cp)* → CHCHCHCHCH*", "rev-vdW-DF2": [0.86, 1.07, 1.0, 2.9, 4.3], "r²SCAN+rVV10": [0.86, 1.11, 0.6, 2.6, 4.0], "optB88-vdW": [0.87, 1.1, 0.7, 2.7, 4.1], "RPBE": [0.92, 1.13, 0.4, 2.4, 3.9], "bonds_at_the_saddle": "C–C 2.09 Å", "log10_prefactor": 12.4}]}, "the_precursor_alone": {"about": "One dose and purge of the precursor on the clean face at 400 °C, in rev-vdW-DF2's simulation.", "gases_given_off_less_taken_up_per_nm2": {"H2(g)": 3.5, "NiCp2(g)": -1.9, "C2H2(g)": 0.02}, "left_on_each_nm2": {"cyclo[CCCHCHCH]*": 2.9, "cyclo[CH(Si)CHCHCHCH]*": 0.53, "CHCHC*": 0.42, "C2*": 0.4, "Ni*": 0.35}, "one_of_its_routes": "12/7 Ni2Si(s) + NiCp2(g) → 1/7 Ni31Si12(s) + 2 cyclo[CCCHCHCH]* + 2 H2(g)", "steps": [{"step": "NiCp2(g) → NiCp2*", "values": "as above"}, {"step": "NiCp2* → Ni(Cp)* + (Cp)*", "values": "as above"}, {"step": "Ni(Cp)* → Ni(cyclo[CCHCHCHCH])* + H*", "times": "2", "rev-vdW-DF2": [0.58, 0.79, 6.1, 7.2, 8.1], "r²SCAN+rVV10": [0.54, 0.74, 6.5, 7.6, 8.4], "optB88-vdW": [0.72, 0.96, 4.2, 5.8, 6.8], "RPBE": [0.68, 0.96, 4.2, 5.7, 6.8], "bonds_at_the_saddle": "C–H 1.91 Å", "log10_prefactor": 14.2}, {"step": "Ni(cyclo[CCHCHCHCH])* → Ni* + cyclo[CCHCHCHCH]*", "times": "2", "rev-vdW-DF2": [0.41, 0.71, 4.7, 6.1, 7.0], "r²SCAN+rVV10": [0.43, 0.78, 4.0, 5.4, 6.5], "optB88-vdW": [0.34, 0.64, 5.4, 6.7, 7.5], "RPBE": [0.25, 0.64, 5.5, 6.7, 7.6], "bonds_at_the_saddle": "Ni–C 3.31 Å", "log10_prefactor": 12.3}, {"step": "Ni* + (Cp)* → Ni(Cp)*", "rev-vdW-DF2": [-0.34, 0.25, 9.7, 10.2, 10.6], "r²SCAN+rVV10": [-0.47, 0.18, 10.5, 10.9, 11.1], "optB88-vdW": [-0.32, 0.26, 9.6, 10.1, 10.5], "RPBE": [-0.31, 0.23, 9.9, 10.4, 10.8], "bonds_at_the_saddle": "Ni–C 2.86 Å", "log10_prefactor": 12.5}, {"step": "cyclo[CCHCHCHCH]* → cyclo[CCCHCHCH]* + H*", "times": "2", "rev-vdW-DF2": [0.2, 0.76, 6.9, 8.1, 8.9], "r²SCAN+rVV10": [0.19, 0.83, 6.1, 7.4, 8.3], "optB88-vdW": [0.21, 0.79, 6.6, 7.8, 8.7], "RPBE": [0.29, 0.81, 6.4, 7.7, 8.5], "bonds_at_the_saddle": "C–H 1.85 Å", "log10_prefactor": 14.8}, {"step": "2 H* → H2*", "times": "2", "rev-vdW-DF2": [-0.04, 0.4, 9.3, 10.1, 10.7], "r²SCAN+rVV10": [-0.05, 0.37, 9.7, 10.4, 10.9], "optB88-vdW": [-0.09, 0.4, 9.4, 10.2, 10.7], "RPBE": [-0.01, 0.47, 8.7, 9.6, 10.2], "bonds_at_the_saddle": "H–H 1.59 Å", "log10_prefactor": 13.7}, {"step": "H2* → H2(g)", "times": "2", "rev-vdW-DF2": [0.58, 0.58, 9.0, 9.9, 10.6], "r²SCAN+rVV10": [0.73, 0.73, 7.4, 8.6, 9.5], "optB88-vdW": [0.52, 0.52, 9.7, 10.5, 11.1], "RPBE": [0.37, 0.37, 11.2, 11.7, 12.1], "log10_prefactor": 15.0}, {"step": "Ni* → Ni(s)", "values": "as above"}, {"step": "31/7 Ni2Si(s) → 2/7 Ni31Si12(s) + Si*", "times": "0.3871", "reaction_energy_eV": {"rev-vdW-DF2": 0.79, "r²SCAN+rVV10": 0.94, "optB88-vdW": 0.69, "RPBE": 0.68}}, {"step": "Ni(s) + Si* → NiSi(s)", "reaction_energy_eV": {"rev-vdW-DF2": -0.54, "r²SCAN+rVV10": -0.59, "optB88-vdW": -0.5, "RPBE": -0.42}}, {"step": "31/19 NiSi(s) → 1/19 Ni31Si12(s) + Si*", "times": "0.6129", "reaction_energy_eV": {"rev-vdW-DF2": 0.09, "r²SCAN+rVV10": 0.13, "optB88-vdW": 0.09, "RPBE": -0.04}}]}, "by_thermodynamics": {"about": "Each reactant's most favourable overall reaction by itself or with the film, whatever its rate, among the calculated solids and this network's gases, by rev-vdW-DF2's free energy at 300 °C.", "NiCp2": {"reaction": "12/7 Ni2Si(s) + NiCp2(g) → 1/7 Ni31Si12(s) + 15/2 C(s) + 5/2 CH4(g)", "electronic energy, and free energy at 200, 300 and 400 °C with each gas at 1 bar, in eV": {"rev-vdW-DF2": [-5.71, -6.38, -6.51, -6.63], "r²SCAN+rVV10": [-5.51, -6.18, -6.31, -6.43], "optB88-vdW": [-5.83, -6.5, -6.63, -6.75], "RPBE": [-4.53, -5.2, -5.33, -5.45]}, "agreement": "The functionals agree on the sign at 300 °C, where they differ by up to 1.30 eV, or 21% of its mean size."}, "SiH3N(CH3)2": {"reaction": "SiH3N(CH3)2(g) → 1/4 Si3N4(s) + 1/4 SiC(s) + H2(g) + 7/4 CH4(g)", "electronic energy, and free energy at 200, 300 and 400 °C with each gas at 1 bar, in eV": {"rev-vdW-DF2": [-2.97, -3.84, -4.0, -4.16], "r²SCAN+rVV10": [-3.24, -4.11, -4.27, -4.43], "optB88-vdW": [-3.0, -3.87, -4.04, -4.19], "RPBE": [-2.63, -3.5, -3.66, -3.82]}, "agreement": "The functionals agree on the sign at 300 °C, where they differ by up to 0.61 eV, or 15% of its mean size."}}, "decomposition_in_the_gas": {"method": "Single points in Gaussian bases in our DFT code, on PBE0-D3(BJ) structures, for the single steps that a search with the learned potential OrbMol-v2 found likeliest. Saddles have transition-state theory's rates, and bonds that break without one a ceiling, from rejoining at every collision. The rates are for 10 Pa of the vapour in 100 Pa of N2, and are forward ones alone, so less is lost where the products rejoin. Surfaces, chains and routes of several steps aren't counted, and can be far faster. Against 5 measured rates of silanes' and aluminium alkyls' eliminations at high pressure, the rates were off by a mean factor of 18.1 in ωB97M-V, 19.8 in PBE0-D3(BJ) and 86.0 in r²SCAN-D4. As free-energy barriers, in ωB97M-V, 8 differences between them of over 0.2 eV (0.68 on average) were 29% off, and 100% had the right sign. So ωB97M-V missed our pass mark (tenfold, with differences under 50% off and 85% right in sign). No transition metal's rate was checked, nor the slowing at low pressure. These rates aren't in the simulation.", "NiCp2": {"fastest_at_400_°C": "NiCp2 → NiCp + Cp", "doubts": ["Some of these results are doubtful; see the notes after them."], "log10 of a ceiling on the calculated channels' forward rate per second at 200, 300 and 400 °C": {"ωB97M-V": [-16.3, -10.0, -5.5], "PBE0-D3(BJ)": [-17.3, -10.8, -6.2], "r²SCAN-D4": [-20.6, -13.5, -8.5], "ωB97M(2)": [-19.8, -12.8, -7.9], "CCSD(T)": [-20.6, -13.5, -8.5]}, "notes_on_the_results": {"doubts": ["ωB97M-V's energy of NiCp2 → NiCp + Cp is 38 kJ/mol below CCSD(T)'s 390 (both electronic), so the main value is unsure."]}}, "SiH3N(CH3)2": {"fastest_at_400_°C": "SiH3N(CH3)2 → SiHN(CH3)2 + H2", "log10 of the calculated channels' forward rate per second at 200, 300 and 400 °C": {"ωB97M-V": [-14.8, -9.8, -6.3], "PBE0-D3(BJ)": [-13.4, -8.7, -5.3], "r²SCAN-D4": [-12.9, -8.3, -4.9], "ωB97M(2)": [-15.8, -10.6, -7.0], "CCSD(T)": [-15.0, -10.0, -6.5]}}}}, "simulated_growth": {"about": "Simulated every 25 °C. Growth is the metal's atoms a nm² in the last cycle, and counts from 0.15. It's unlimited, as in chemical vapour deposition, if it's over 30 or if a dose of the precursor by itself still deposits over a quarter as much after 200 to 1,900 s of it, on the shared steps, which lack any traps or routes that this cycle's add. That deposit may then still be changing, by tenfold or more. What one reactant deposits otherwise is named at about that share, and etching is a net loss of the metal. Such rates assume an endless supply of gas. Self-limited growth needn't be saturated, since the cycle may clear the residues that stop a reactant by itself. A window is where growth is self-limited, the metal's share of the deposit is within 9 at.% of the film's, the precursor doesn't go on depositing with its residues, and no foreign solid is named. One is named only if it's favoured at the end of every dose (in unlimited growth, of the precursor's), among the elements and the incomplete set of compounds, nearly all binary, that were calculated. The face also has to hold over one atom a nm² of each of its foreign elements, even if only in whole ligands, so a solid may be favoured within a window too. Of several, the one that gains most for each of its atoms is named, though another may be more stable. All four functionals put every checked deposition from a halide, a carbonyl or RuO4 too far uphill, by about half of its enthalpy's mean size, so a lack of growth, or etching, may be false even where they agree.", "doubt": "The precursor's carbon has no sink in the model's main runs, so any that stays shuts the face, and limits the growth by assumption. A lack of deposition by the precursor alone, or a window's upper end, is therefore no sign that it's stable. In the other limit, if its carbon can also become graphite with no barrier, which may be too easy, the precursor alone first goes on depositing at 450 °C in rev-vdW-DF2. Only bare C atoms and chains become graphite, so any other fragments can jam the face, and delay that by over 100 K. Near or below the simulated amounts of Si*, DFT's layers rebuild the face or react, so their saturation is unsure, and a real face may go on reacting.", "rev-vdW-DF2": {"outcomes": {"50 to 650 °C": "no growth of Ni2Si, with solid C favoured"}, "°C": [100, 150, 200, 250, 300, 350, 400], "Ni in a cycle": [0, 0, 0.0058, 0, 0, 0, 0], "Si in a cycle": [0, 0, 0.012, 0, 0, 0, 0], "Ni from the precursor alone, with no sink for its carbon": [0, 0, 0, 0, 0, 0, 0], "Ni from the precursor alone, if its residues can form solids, and its carbon graphite, with no barrier": [0, 0, 0, 0, 0, 0, 0.022], "still_changing_in_the_last_cycle": "525 and 650 °C", "C left in broken ligands by its first dose": [15, 15, 15, 14, 15, 18, 19], "at_400_°C_where_the_cycles_give_no_growth": {"left_on_each_nm2": {"Si*": 15, "CHCHC*": 2.8, "C2*": 2.6, "cyclo[CCCHCHCH]*": 0.59}, "most_limiting_step": "CHC* + H* → C2H2*, in the dose and purge of SiH3N(CH3)2. Its barrier on the bare face is 0.50 eV. Made ten times faster both ways, it raises the growth a few cycles later from 0.00072 to 0.0014, the most of 17 tried that pile up no residue. Over the last 20 of 200 more cycles the mean growth is 0.0074 with that haste, and 0.0012 without."}}, "r²SCAN+rVV10": {"outcomes": {"50 to 575 °C": "no growth of Ni2Si, with solid C favoured", "600 to 650 °C": "self-limited growth, off the film's composition, with solid C favoured"}, "°C": [100, 150, 200, 250, 300, 350, 400], "Ni in a cycle": [0, 0, 0.0051, 0, 0, 0, 0], "Si in a cycle": [0, 0, 0.01, 0, 0, 0, 0], "Ni from the precursor alone, with no sink for its carbon": [0, 0, 0, 0, 0.0071, 0, 0], "Ni from the precursor alone, if its residues can form solids, and its carbon graphite, with no barrier": [0, 0, 0, 0, 0.007, 0, 0.0067], "still_changing_in_the_last_cycle": "200 °C", "C left in broken ligands by its first dose": [12, 13, 13, 12, 15, 15, 14], "at_400_°C_where_the_cycles_give_no_growth": {"left_on_each_nm2": {"Si*": 15, "CHCHC*": 4.5, "C2*": 0.8, "cyclo[CCCHCHCH]*": 0.23}, "most_limiting_step": "CHC* + H* → C2H2*, in the dose and purge of SiH3N(CH3)2. Its barrier on the bare face is 0.50 eV. Made ten times faster both ways, it raises the growth a few cycles later from 0.0014 to 0.003, the most of 22 tried that pile up no residue. Over the last 20 of 200 more cycles the mean growth is 0.0019 with that haste, and 0.0011 without."}}, "optB88-vdW": {"outcomes": {"50 to 650 °C": "no growth of Ni2Si, with solid C favoured"}, "°C": [100, 150, 200, 250, 300, 350, 400], "Ni in a cycle": [0, 0, 0, 0, 0, 0, 0], "Si in a cycle": [0, 0, 0, 0, 0, 0, 0], "Ni from the precursor alone, with no sink for its carbon": [0, 0, 0, 0, 0.0051, 0, 0], "Ni from the precursor alone, if its residues can form solids, and its carbon graphite, with no barrier": [0, 0, 0, 0, 0.0054, 0.0065, 0.025], "still_changing_in_the_last_cycle": "175 °C", "C left in broken ligands by its first dose": [15, 15, 14, 14, 16, 20, 18], "at_400_°C_where_the_cycles_give_no_growth": {"left_on_each_nm2": {"Si*": 15, "C2*": 2.1, "cyclo[CCCHCHCH]*": 1.6, "CHCHC*": 1.6}, "most_limiting_step": "None was found within a few cycles, but making CHCHC* → CHC* + CH* ten times faster both ways helps later. Over the last 20 of 200 more cycles the mean growth is 0.00081 with that haste, and 0.00029 without. No other step was followed so long."}}, "RPBE": {"outcomes": {"50 to 575 °C": "no growth of Ni2Si", "600 to 650 °C": "no growth of Ni2Si, with solid C favoured"}, "°C": [100, 150, 200, 250, 300, 350, 400], "Ni in a cycle": [0, 0, 0, 0, 0, 0, 0], "Si in a cycle": [0, 0, 0, 0, 0, 0, 0], "Ni from the precursor alone, with no sink for its carbon": [0, 0, 0, 0, 0, 0, 0], "Ni from the precursor alone, if its residues can form solids, and its carbon graphite, with no barrier": [0, 0, 0, 0, 0, 0, 0], "C left in broken ligands by its first dose": [0, 0, 0, 0, 0, 0, 0], "at_400_°C_where_the_cycles_give_no_growth": {"left_on_each_nm2": {"Si*": 15, "C2*": 0.086}, "most_limiting_step": "NiCp2* → Ni(cyclo[CCHCHCHCH])(Cp)* + H*, in the dose and purge of NiCp2. Its barrier on the bare face is 1.12 eV. Made ten times faster both ways, it raises the growth a few cycles later from 7.2e-05 to 0.00055, the most of 16 tried that pile up no residue. Over the last 20 of 200 more cycles the mean growth is 0.00045 with that haste, and 7e-05 without."}}, "rev-vdW-DF2, if every adsorbate crowds every other": {"50 to 500 °C": "no growth of Ni2Si", "525 °C": "no growth of Ni2Si; the precursor by itself deposits more if its residues can form Ni3C (which is unstable to its elements at 300 °C, and so stands for an impure film)", "550 to 575 °C": "no growth of Ni2Si", "600 to 650 °C": "no growth of Ni2Si; the precursor by itself deposits more if its residues can form Ni3C (which is unstable to its elements at 300 °C, and so stands for an impure film)"}}, "one_simulated_cycle": {"about": "Cycle 100 of rev-vdW-DF2's simulation at 400 °C, on each nm². Only the largest amounts are given.", "doses": [{"dose": "NiCp2", "gases_given_off_less_taken_up": {}, "left_after_its_purge": {"Si*": 15, "CHCHC*": 2.8, "C2*": 2.6, "cyclo[CCCHCHCH]*": 0.59}, "change_in_solids": {}}, {"dose": "SiH3N(CH3)2", "gases_given_off_less_taken_up": {}, "left_after_its_purge": {"Si*": 15, "CHCHC*": 2.8, "C2*": 2.6, "cyclo[CCCHCHCH]*": 0.59}, "change_in_solids": {}}]}, "simulated_window_up_to_400_°C": {"rev-vdW-DF2": "none", "r²SCAN+rVV10": "none", "optB88-vdW": "none", "RPBE": "none", "agreement": "No functional has one.", "rev-vdW-DF2, if every adsorbate crowds every other": "none"}}